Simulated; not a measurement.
{"formula": "CH7N7O4", "space_group": "Pc", "property": "electric field gradients and quadrupole couplings", "method": {"name": "r²SCAN+rVV10", "program": "dft", "known_error": "In our tests on 74 crystals, 83 quadrupole couplings of various elements lay typically 10% from the measured ones, and within 25% four times in five, though small ones can be far off."}, "notes": ["The gradients are for atoms at rest. Vzz is the tensor's principal value of largest size. A coupling is the size of eQVzz/h, for the isotope's tabulated quadrupole moment Q (Stone, IAEA, INDC(NDS)-0833, 2021). A site's number counts its element's sites in the structure's order.", "Our tests had no ²H, and no ¹⁴N in a molecule. Where water or a CH₃, NH₃ or NH₄ group turns, a measured coupling is an average, and can be far smaller.", "The remaining notes are on the crystal's structure and ground state.", "In a crystal of molecules, the gap in r²SCAN+rVV10 was typically 35 to 45% narrower than by G₀W₀ in our tests."], "caution": "Some of these results are doubtful; see the notes after them.", "structure": {"cell": {"a": 3.35, "b": 7.258, "c": 13.778, "beta": 95.1}, "sites": [["C", "2a", 0.0064, 0.0295, -0.0034], ["H", "2a", 0.0626, 0.127, 0.6186], ["H", "2a", 0.0482, 0.3546, 0.8515], ["H", "2a", 0.2102, 0.0639, 0.372], ["H", "2a", 0.266, 0.2166, 0.4701], ["H", "2a", 0.6569, 0.2217, 0.8232], ["H", "2a", 0.7509, 0.2853, 0.9992], ["H", "2a", 0.819, 0.0825, 0.1316], ["O", "2a", 0.295, 0.3511, 0.6727], ["O", "2a", 0.3324, 0.4041, 0.3046], ["O", "2a", 0.5214, 0.4378, 0.5367], ["O", "2a", 0.5667, 0.1432, 0.2585], ["N", "2a", 0.1644, 0.0951, 0.4415], ["N", "2a", 0.4486, 0.4671, 0.6224], ["N", "2a", 0.4752, 0.3072, 0.2438], ["N", "2a", 0.5577, 0.3602, 0.1516], ["N", "2a", 0.9019, 0.1953, 0.9594], ["N", "2a", 0.9346, 0.2265, 0.8599], ["N", "2a", 0.9513, 0.0081, 0.5888]], "relaxed_in": "r²SCAN+rVV10", "starting_structure": "a measured one from the Crystallography Open Database"}, "values": {"sites": {"C": {"Vzz_1e21_V_per_m2": 2.54, "asymmetry": 0.17}, "H1": {"Vzz_1e21_V_per_m2": 3.35, "asymmetry": 0.2, "isotope": "2H", "quadrupole_coupling_size_MHz": 0.232, "highest_NQR_line_MHz": 0.186}, "H2": {"Vzz_1e21_V_per_m2": 3.48, "asymmetry": 0.18, "isotope": "2H", "quadrupole_coupling_size_MHz": 0.24, "highest_NQR_line_MHz": 0.191}, "H3": {"Vzz_1e21_V_per_m2": 3.53, "asymmetry": 0.15, "isotope": "2H", "quadrupole_coupling_size_MHz": 0.244, "highest_NQR_line_MHz": 0.192}, "H4": {"Vzz_1e21_V_per_m2": 3.37, "asymmetry": 0.19, "isotope": "2H", "quadrupole_coupling_size_MHz": 0.233, "highest_NQR_line_MHz": 0.186}, "H5": {"Vzz_1e21_V_per_m2": 3.41, "asymmetry": 0.17, "isotope": "2H", "quadrupole_coupling_size_MHz": 0.236, "highest_NQR_line_MHz": 0.187}, "H6": {"Vzz_1e21_V_per_m2": 3.33, "asymmetry": 0.22, "isotope": "2H", "quadrupole_coupling_size_MHz": 0.23, "highest_NQR_line_MHz": 0.185}, "H7": {"Vzz_1e21_V_per_m2": 3.46, "asymmetry": 0.17, "isotope": "2H", "quadrupole_coupling_size_MHz": 0.239, "highest_NQR_line_MHz": 0.19}, "O1": {"Vzz_1e21_V_per_m2": -20.9, "asymmetry": 0.97, "isotope": "17O", "quadrupole_coupling_size_MHz": 12.9, "highest_NQR_line_MHz": 3.43}, "O2": {"Vzz_1e21_V_per_m2": -21.7, "asymmetry": 0.85, "isotope": "17O", "quadrupole_coupling_size_MHz": 13.4, "highest_NQR_line_MHz": 3.65}, "O3": {"Vzz_1e21_V_per_m2": 20.8, "asymmetry": 0.89, "isotope": "17O", "quadrupole_coupling_size_MHz": 12.9, "highest_NQR_line_MHz": 3.47}, "O4": {"Vzz_1e21_V_per_m2": 20.5, "asymmetry": 0.98, "isotope": "17O", "quadrupole_coupling_size_MHz": 12.7, "highest_NQR_line_MHz": 3.37}, "N1": {"Vzz_1e21_V_per_m2": -7.86, "asymmetry": 0.37, "Vzz_axis": "at 88° to the line to its nearest atom, an H", "isotope": "14N", "quadrupole_coupling_size_MHz": 3.88, "highest_NQR_line_MHz": 3.28}, "N2": {"Vzz_1e21_V_per_m2": 0.71, "asymmetry": 0.12, "Vzz_axis": "towards a neighbouring O", "isotope": "14N", "quadrupole_coupling_size_MHz": 0.351, "highest_NQR_line_MHz": 0.274}, "N3": {"Vzz_1e21_V_per_m2": 0.59, "asymmetry": 0.29, "Vzz_axis": "towards a neighbouring O", "isotope": "14N", "quadrupole_coupling_size_MHz": 0.292, "highest_NQR_line_MHz": 0.24}, "N4": {"Vzz_1e21_V_per_m2": 11.1, "asymmetry": 0.31, "Vzz_axis": "at 32° to its shortest bond (to N)", "isotope": "14N", "quadrupole_coupling_size_MHz": 5.48, "highest_NQR_line_MHz": 4.53}, "N5": {"Vzz_1e21_V_per_m2": -11.9, "asymmetry": 0.44, "Vzz_axis": "at 86° to the line to its nearest atom, an H", "isotope": "14N", "quadrupole_coupling_size_MHz": 5.87, "highest_NQR_line_MHz": 5.05}, "N6": {"Vzz_1e21_V_per_m2": -12.1, "asymmetry": 0.79, "Vzz_axis": "at 65° to the line to its nearest atom, an H", "isotope": "14N", "quadrupole_coupling_size_MHz": 5.99, "highest_NQR_line_MHz": 5.68}, "N7": {"Vzz_1e21_V_per_m2": -8.44, "asymmetry": 0.37, "Vzz_axis": "at 88° to the line to its nearest atom, an H", "isotope": "14N", "quadrupole_coupling_size_MHz": 4.17, "highest_NQR_line_MHz": 3.51}}}, "ground_state": {"method": "r²SCAN+rVV10", "program": "dft", "energy_above_hull_meV_per_atom": 481, "magnetic_order": "none"}, "notes_on_the_results": {"notes": ["By Löwdin's projections, N4's p orbital along the axis of Vzz holds 0.90 electrons, and the two across it 1.42 each on average; N5's p orbital along the axis of Vzz holds 1.69 electrons, and the two across it 1.16 each on average; N6's p orbital along the axis of Vzz holds 1.79 electrons, and the two across it 1.17 each on average. These counts move charge from anions to cations, so they compare only between sites with like neighbours, and to about 0.03 electron. In our tests such counts followed large changes of a gradient, but not always those of about 10%.", "Where the asymmetry is near 1, Vzz's sign and axis say little.", "The remaining notes are on the crystal's structure and ground state.", "Its volume ends 8% smaller and its cell's a ends 7% shorter than in the measured structure from which it began. The calculation leaves out thermal and zero-point expansion."]}, "run_times": {"this_property": ["r²SCAN+rVV10 single point with electric field gradients (38 atoms, 120 k-points): 29 s on 16 vCPUs (Intel Xeon).", "r²SCAN+rVV10 single point (38 atoms, 120 k-points): 42 s on 16 vCPUs (Intel Xeon).", "Together these used 19 vCPU-minutes."]}}